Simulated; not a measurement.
{"material": "VPd₂ on AlGaN₂(10-10)", "family": "contacts to nitride semiconductors", "design": {"semiconductor": "AlGaN2", "face": "(10-10)", "contact": "VPd2"}, "name": "VPd₂ on AlGaN₂(10-10)", "semiconductor": "AlGaN2", "semiconductor_face": "(10-10)", "contact": "VPd2", "contact_structure": "relaxed from COD 1523676", "contact_space_group": "Immm", "spin": "none, so any magnetic order is left out", "terminating_element": null, "segregated_element": null, "method": "Periodic cells of alternating semiconductor and contact, each with two interfaces and its own orientation of the contact, which takes the strain. The learned potential PET-MAD chose each cell's endings and arrangement. Our DFT code then relaxed all but the semiconductor's middle in r²SCAN (PAW, 480 eV). A barrier joins r²SCAN's Fermi level to the bulk's HSE06 band edges through the electrostatic potential in that middle, with spin–orbit coupling in the valence edge. It is the named face's, and the interface energy is the mean of that face's and the opposite one's. The interface energy is against the bulk semiconductor and the strained contact, whose strain energy is the learned potential's, at the chemical potentials given, which are in the middle of any range that is left free, and against the pure element for any added atoms. That with no reservoir has each cell at the potentials that favour it least, of those that the two crystals allow with the difference between the two mixed elements held as given. A relaxation has settled once its forces are under 0.12 eV/Å and the next step promises under 0.03 eV, or once they are under 0.35 eV/Å and two steps have gained under 0.03 eV.", "check_against_measurements": {"summary": "This method failed its comparison with measurements on such contacts. Against published electron barriers of 13 contacts on GaN and AlN, it was 1.16 eV off (root mean square), though studies of n-type and p-type layers differ by more than that among themselves. Within one study, the difference between two contacts was 1.00 eV off, which is worse than the 0.42 eV of predicting none. AlGaN₂, BN, most compounds and interface energies are unchecked. That comparison came before the search was made to favour stoichiometric faces, and a rerun of most of its cases was still worse than predicting none. The calculated gaps of GaN and AlN are 3.15 and 5.61 eV, against a measured 3.43 (Liu et al., MRS Proceedings) and 6.02 (Physical Review B 82, 075208, 2010). So these values are this method's, and aren't known to be a real contact's.", "properties": {}}, "notes": ["this face is nonpolar, but the ordered crystal's two sides differ, so the barrier is one side's, and is rough, as the potential's slope in the semiconductor's middle is followed in a straight line to the face", "every interface is clean and at 0 K; the search lets the outer 3 to 4 Å of each crystal mix, which for a reactive metal can take up most or all of the contact, as that may be only 11 Å thick", "the search is short and can miss the lowest arrangement, and the barriers have no image lowering or band bending", "the k-mesh is shifted to leave out the zone's centre, so states at a band's very edge aren't sampled; a negative barrier means that the Fermi level lies in the band, and its size is rough", "VASP supplied the band edges' small steps from the k-mesh to the true extrema, and the spin–orbit shift", "the two mixed elements' chemical potentials differ as the energies of formation of AlN and GaN do, or as nearly as the contact allows", "in choosing the cells, any more or less N than a stoichiometric face has was priced at whichever end of the semiconductor's range of chemical potentials favours it least", "AlGaN₂ is an ordered crystal, which stands for the alloy with equal parts"], "caution": "Some of these results are doubtful; see the notes after them.", "electron_barrier_eV": 1.75, "hole_barrier_eV": 2.44, "hse06_band_gap_eV": 4.18, "interface_energy_J_per_m2": 1.61, "interface_energy_with_no_reservoir_J_per_m2": 1.74, "values_are": "means over the cells", "cells_without_a_result": 0, "barrier_standard_error_eV": 0.35, "barrier_standard_error_is": "from these cells' scatter", "chemical_potentials_against_the_elements_eV": {"Al": -2.6, "Ga": -0.65, "N": -0.65, "V": -0.42, "Pd": -0.21}, "cells": [{"contact_face": "(011)", "contact_strains_percent": [-0.4, -2.2], "area_angstrom2": 48.1, "formula": "Al27Ga29N57Pd32V18", "electron_barrier_eV": 1.15, "hole_barrier_eV": 3.04, "interface_energy_J_per_m2": 1.47, "rough_electron_barrier_at_the_opposite_face_eV": 1.69, "k_mesh": [4, 4, 1], "largest_force_eV_per_angstrom": 0.087, "relaxation_settled": true, "thickest_mixed_layer_angstrom": 2.0, "contact_atoms": 50, "contact_atoms_over_3.6_angstrom_from_the_semiconductors": 30, "structure_from_the_learned_potential": {"lattice_angstrom": [[-3.145, 5.098, 0.0], [-6.291, -5.098, 0.0], [-2.691, -2.808, 40.955]], "species": ["Pd", "Pd", "Pd", "Pd", "Pd", "Pd", "Pd", "V", "V", "Pd", "Ga", "Ga", "Ga", "N", "N", "N", "N", "N", "Al", "N", "Al", "Al", "Ga", "Ga", "N", "N", "N", "Ga", "N", "N", "Al", "Al", "Al", "N", "N", "N", "N", "Ga", "Ga", "Ga", "Al", "N", "Al", "N", "Al", "N", "Ga", "N", "Ga", "N", "Ga", "N", "Al", "N", "Al", "N", "Al", "N", "Ga", "N", "Ga", "N", "Ga", "N", "Al", "N", "Al", "N", "Al", "N", "Ga", "N", "Ga", "N", "Ga", "N", "Al", "N", "Al", "N", "Al", "N", "Ga", "N", "Ga", "N", "Ga", "N", "Al", "N", "Al", "N", "Al", "N", "Ga", "N", "Ga", "N", "Ga", "N", "Al", "Al", "Al", "N", "N", "N", "N", "Ga", "N", "N", "Ga", "Ga", "Al", "N", "Al", "Al", "N", "N", "N", "N", "N", "V", "V", "Ga", "V", "V", "Ga", "Pd", "Pd", "Pd", "Pd", "Pd", "Pd", "Pd", "Pd", "V", "V", "V", "V", "Pd", "Pd", "Pd", "Pd", "Pd", "Pd", "Pd", "Pd", "V", "V", "V", "V", "Pd", "Pd", "Pd", "Pd", "Pd", "Pd", "Pd", "Pd", "V", "V", "V", "V"], "cartesian_positions_angstrom": [[-1.015, -0.787, -16.485], [-6.15, -0.574, -16.436], [-6.411, -3.337, -16.282], [-5.289, 1.914, -16.229], [-2.791, 1.01, -15.644], [-8.224, -1.604, -15.059], [-4.37, -1.939, -15.055], [-7.902, 0.662, -14.227], [-4.756, 0.361, -14.134], [-1.482, -0.603, -13.872], [-6.393, -2.344, -13.398], [-3.178, 2.593, -13.183], [-6.128, 2.677, -13.174], [-6.322, 0.628, -13.133], [-6.07, -4.353, -13.085], [-3.362, 0.627, -13.04], [-6.3, -1.871, -11.461], [-3.137, 3.208, -11.351], [-3.137, 5.109, -11.331], [-3.14, -1.903, -11.333], [-6.3, 0.009, -11.309], [-3.154, -0.012, -11.278], [-4.748, -2.561, -10.48], [-1.55, 2.546, -10.467], [-1.565, 0.583, -10.446], [-7.867, 0.58, -10.425], [-4.732, 0.574, -10.408], [-4.707, 2.533, -10.413], [-4.728, -1.896, -8.658], [-7.855, -1.892, -8.651], [-1.568, 0.009, -8.609], [-7.863, 0.003, -8.605], [-4.725, -0.004, -8.595], [-4.716, 3.214, -8.624], [-3.145, 0.58, -7.719], [-6.291, -4.518, -7.716], [-6.295, 0.58, -7.71], [-6.298, 2.545, -7.72], [-6.29, -2.555, -7.717], [-3.139, 2.546, -7.717], [-6.291, 0.008, -5.891], [-6.291, -1.887, -5.91], [-3.144, 0.008, -5.894], [-3.148, -1.886, -5.912], [-6.29, -5.09, -5.893], [-3.144, 3.211, -5.91], [-7.864, -2.548, -4.994], [-1.573, 0.584, -4.994], [-4.718, -2.548, -4.994], [-7.864, 0.584, -4.994], [-4.718, 2.55, -4.994], [-4.718, 0.584, -4.994], [-4.718, 0.012, -3.178], [-4.718, -1.881, -3.178], [-1.573, 0.012, -3.178], [-4.718, 3.217, -3.178], [-7.864, 0.012, -3.178], [-7.864, -1.881, -3.178], [-6.291, -2.548, -2.27], [-6.291, -4.514, -2.27], [-3.145, -2.548, -2.27], [-6.291, 0.584, -2.27], [-3.145, 2.55, -2.27], [-3.145, 0.584, -2.27], [-3.145, 0.012, -0.454], [-3.145, -1.881, -0.454], [-6.291, -5.086, -0.454], [-3.145, 3.217, -0.454], [-6.291, 0.012, -0.454], [-6.291, -1.881, -0.454], [-4.718, -2.548, 0.454], [-7.864, 0.584, 0.454], [-4.718, 2.55, 0.454], [-4.718, 0.584, 0.454], [-7.864, -2.548, 0.454], [-1.573, 0.584, 0.454], [-1.573, 0.012, 2.27], [-4.718, 3.217, 2.27], [-7.864, 0.012, 2.27], [-7.864, -1.881, 2.27], [-4.718, 0.012, 2.27], [-4.718, -1.881, 2.27], [-3.145, -2.548, 3.178], [-6.291, 0.584, 3.178], [-3.145, 2.55, 3.178], [-3.145, 0.584, 3.178], [-6.291, -2.548, 3.178], [-6.291, -4.514, 3.178], [-6.291, -5.086, 4.994], [-3.145, 3.217, 4.994], [-6.291, 0.012, 4.994], [-6.291, -1.881, 4.994], [-3.145, 0.012, 4.994], [-3.145, -1.881, 4.994], [-4.716, 2.55, 5.895], [-4.719, 0.588, 5.922], [-7.868, -2.547, 5.886], [-1.578, 0.587, 5.904], [-4.715, -2.542, 5.883], [-7.859, 0.59, 5.902], [-7.848, 0.008, 7.683], [-1.584, 0.003, 7.686], [-4.718, 0.019, 7.721], [-4.716, -1.876, 7.726], [-7.875, -1.885, 7.737], [-4.712, 3.21, 7.747], [-6.289, -4.525, 8.557], [-6.293, -2.563, 8.566], [-6.298, 0.599, 8.645], [-3.137, 0.582, 8.646], [-6.288, 2.567, 8.63], [-3.149, 2.536, 8.662], [-3.133, 5.049, 10.302], [-6.284, -1.838, 10.416], [-6.323, 0.085, 10.457], [-3.112, 0.071, 10.462], [-3.174, -1.835, 10.482], [-3.111, 3.186, 10.556], [-7.98, 0.701, 11.248], [-1.459, 0.653, 11.246], [-4.713, 0.666, 11.289], [-4.753, -2.562, 11.296], [-7.704, -2.578, 11.452], [-4.745, 2.763, 11.593], [-6.433, -4.185, 12.854], [-4.813, 0.713, 13.134], [-5.715, -1.703, 13.35], [-3.135, -2.342, 13.733], [-1.779, 2.771, 13.97], [-2.448, 0.2, 13.994], [-7.184, 0.237, 14.044], [-3.307, 4.596, 15.228], [-4.091, 2.05, 15.236], [-5.643, -3.102, 15.332], [-4.784, -0.547, 15.358], [-1.711, 1.342, 16.375], [-7.206, -1.186, 16.398], [-2.465, -1.239, 16.382], [-6.403, 1.376, 16.387], [-8.714, 0.616, 17.618], [-4.774, -1.933, 17.647], [-3.203, 3.179, 17.579], [-3.99, 0.642, 17.608], [-6.395, -0.038, 18.693], [-5.599, 2.506, 18.705], [-7.19, -2.591, 18.685], [-1.678, -0.046, 18.686], [-3.193, 1.798, 19.891], [-8.709, -0.769, 19.884], [-3.975, -0.75, 19.889], [-4.766, -3.314, 19.903], [-0.81, 1.085, 21.016], [-6.316, -1.46, 21.026], [-4.747, 3.638, 21.036], [-5.524, 1.093, 21.035], [-7.926, 0.414, 22.214], [-4.007, -2.124, 22.224], [-2.41, 2.982, 22.192], [-3.203, 0.401, 22.216], [-4.734, 2.246, 23.302], [-0.796, -0.26, 23.303], [-5.544, -0.303, 23.262], [-6.434, -2.907, 23.311]]}, "structure_relaxed_in_r2scan": {"lattice_angstrom": [[-3.145, 5.098, 0.0], [-6.291, -5.098, 0.0], [-2.705, -2.749, 40.963]], "species": ["Pd", "Pd", "Pd", "Pd", "Pd", "Pd", "Pd", "V", "V", "Pd", "Ga", "Ga", "Ga", "N", "N", "N", "N", "N", "Al", "N", "Al", "Al", "Ga", "Ga", "N", "N", "N", "Ga", "N", "N", "Al", "Al", "Al", "N", "N", "N", "N", "Ga", "Ga", "Ga", "Al", "N", "Al", "N", "Al", "N", "Ga", "N", "Ga", "N", "Ga", "N", "Al", "N", "Al", "N", "Al", "N", "Ga", "N", "Ga", "N", "Ga", "N", "Al", "N", "Al", "N", "Al", "N", "Ga", "N", "Ga", "N", "Ga", "N", "Al", "N", "Al", "N", "Al", "N", "Ga", "N", "Ga", "N", "Ga", "N", "Al", "N", "Al", "N", "Al", "N", "Ga", "N", "Ga", "N", "Ga", "N", "Al", "Al", "Al", "N", "N", "N", "N", "Ga", "N", "N", "Ga", "Ga", "Al", "N", "Al", "Al", "N", "N", "N", "N", "N", "V", "V", "Ga", "V", "V", "Ga", "Pd", "Pd", "Pd", "Pd", "Pd", "Pd", "Pd", "Pd", "V", "V", "V", "V", "Pd", "Pd", "Pd", "Pd", "Pd", "Pd", "Pd", "Pd", "V", "V", "V", "V", "Pd", "Pd", "Pd", "Pd", "Pd", "Pd", "Pd", "Pd", "V", "V", "V", "V"], "cartesian_positions_angstrom": [[-1.108, -0.855, -16.44], [-6.2, -0.601, -16.432], [-6.435, -3.401, -16.236], [-5.371, 1.879, -16.211], [-2.838, 1.004, -15.671], [-8.244, -1.611, -15.07], [-4.443, -1.948, -15.033], [-7.888, 0.678, -14.152], [-4.745, 0.394, -14.123], [-1.443, -0.483, -13.856], [-6.444, -2.325, -13.402], [-3.173, 2.633, -13.192], [-6.087, 2.713, -13.238], [-6.326, 0.623, -13.106], [-6.073, -4.34, -13.037], [-3.344, 0.646, -13.039], [-6.3, -1.856, -11.435], [-3.138, 3.232, -11.331], [-3.128, 5.125, -11.303], [-3.127, -1.889, -11.351], [-6.298, 0.018, -11.301], [-3.152, -0.002, -11.288], [-4.736, -2.544, -10.504], [-1.548, 2.562, -10.47], [-1.568, 0.6, -10.429], [-7.858, 0.599, -10.4], [-4.724, 0.588, -10.401], [-4.709, 2.548, -10.43], [-4.722, -1.888, -8.654], [-7.855, -1.883, -8.636], [-1.569, 0.017, -8.612], [-7.858, 0.014, -8.604], [-4.722, 0.006, -8.603], [-4.716, 3.22, -8.618], [-3.144, 0.587, -7.71], [-6.289, -4.511, -7.707], [-6.289, 0.588, -7.7], [-6.297, 2.55, -7.727], [-6.285, -2.548, -7.725], [-3.139, 2.551, -7.722], [-6.29, 0.009, -5.895], [-6.29, -1.886, -5.903], [-3.145, 0.009, -5.899], [-3.148, -1.886, -5.904], [-6.291, -5.088, -5.898], [-3.144, 3.212, -5.901], [-7.864, -2.548, -4.994], [-1.573, 0.584, -4.994], [-4.718, -2.548, -4.994], [-7.864, 0.584, -4.994], [-4.718, 2.55, -4.994], [-4.718, 0.584, -4.994], [-4.718, 0.012, -3.178], [-4.718, -1.881, -3.178], [-1.573, 0.012, -3.178], [-4.718, 3.217, -3.178], [-7.864, 0.012, -3.178], [-7.864, -1.881, -3.178], [-6.291, -2.548, -2.27], [-6.291, -4.514, -2.27], [-3.145, -2.548, -2.27], [-6.291, 0.584, -2.27], [-3.145, 2.55, -2.27], [-3.145, 0.584, -2.27], [-3.145, 0.012, -0.454], [-3.145, -1.881, -0.454], [-6.291, -5.086, -0.454], [-3.145, 3.217, -0.454], [-6.291, 0.012, -0.454], [-6.291, -1.881, -0.454], [-4.718, -2.548, 0.454], [-7.864, 0.584, 0.454], [-4.718, 2.55, 0.454], [-4.718, 0.584, 0.454], [-7.864, -2.548, 0.454], [-1.573, 0.584, 0.454], [-1.573, 0.012, 2.27], [-4.718, 3.217, 2.27], [-7.864, 0.012, 2.27], [-7.864, -1.881, 2.27], [-4.718, 0.012, 2.27], [-4.718, -1.881, 2.27], [-3.145, -2.548, 3.178], [-6.291, 0.584, 3.178], [-3.145, 2.55, 3.178], [-3.145, 0.584, 3.178], [-6.291, -2.548, 3.178], [-6.291, -4.514, 3.178], [-6.291, -5.086, 4.994], [-3.145, 3.217, 4.994], [-6.291, 0.012, 4.994], [-6.291, -1.881, 4.994], [-3.145, 0.012, 4.994], [-3.145, -1.881, 4.994], [-4.714, 2.552, 5.909], [-4.716, 0.59, 5.905], [-7.868, -2.546, 5.903], [-1.575, 0.589, 5.891], [-4.715, -2.543, 5.894], [-7.857, 0.591, 5.887], [-7.837, 0.012, 7.687], [-1.573, 0.014, 7.695], [-4.701, 0.024, 7.721], [-4.707, -1.873, 7.712], [-7.866, -1.882, 7.733], [-4.702, 3.218, 7.74], [-6.274, -4.514, 8.542], [-6.281, -2.556, 8.59], [-6.278, 0.604, 8.612], [-3.126, 0.601, 8.622], [-6.282, 2.566, 8.63], [-3.139, 2.552, 8.69], [-3.097, 5.079, 10.316], [-6.26, -1.829, 10.406], [-6.282, 0.087, 10.44], [-3.082, 0.107, 10.46], [-3.152, -1.797, 10.442], [-3.098, 3.21, 10.559], [-7.919, 0.761, 11.173], [-1.428, 0.725, 11.202], [-4.684, 0.69, 11.265], [-4.682, -2.528, 11.326], [-7.664, -2.524, 11.508], [-4.748, 2.792, 11.611], [-6.528, -4.244, 12.919], [-4.832, 0.675, 13.11], [-5.763, -1.718, 13.366], [-3.18, -2.378, 13.66], [-1.779, 2.731, 14.039], [-2.483, 0.162, 14.015], [-7.229, 0.22, 14.028], [-3.341, 4.565, 15.209], [-4.158, 2.038, 15.2], [-5.649, -3.135, 15.331], [-4.793, -0.563, 15.334], [-1.74, 1.289, 16.38], [-7.217, -1.203, 16.414], [-2.498, -1.254, 16.438], [-6.445, 1.323, 16.401], [-8.764, 0.594, 17.608], [-4.822, -1.953, 17.654], [-3.245, 3.156, 17.558], [-4.032, 0.618, 17.593], [-6.436, -0.051, 18.715], [-5.63, 2.49, 18.727], [-7.233, -2.609, 18.704], [-1.719, -0.068, 18.721], [-3.256, 1.795, 19.908], [-8.779, -0.782, 19.887], [-4.032, -0.753, 19.9], [-4.821, -3.318, 19.908], [-0.865, 1.08, 21.05], [-6.374, -1.462, 21.032], [-4.823, 3.634, 21.079], [-5.596, 1.096, 21.063], [-7.975, 0.411, 22.245], [-4.076, -2.113, 22.288], [-2.469, 2.982, 22.198], [-3.268, 0.41, 22.254], [-4.817, 2.263, 23.358], [-0.854, -0.229, 23.336], [-5.645, -0.274, 23.284], [-6.509, -2.886, 23.327]]}}, {"contact_face": "(011)", "contact_strains_percent": [-0.4, -2.2], "area_angstrom2": 48.1, "formula": "Al27Ga30N57Pd32V16", "electron_barrier_eV": 1.72, "hole_barrier_eV": 2.46, "interface_energy_J_per_m2": 1.74, "rough_electron_barrier_at_the_opposite_face_eV": 1.72, "k_mesh": [4, 4, 1], "largest_force_eV_per_angstrom": 0.072, "relaxation_settled": true, "thickest_mixed_layer_angstrom": 0.0, "contact_atoms": 48, "contact_atoms_over_3.6_angstrom_from_the_semiconductors": 33, "structure_from_the_learned_potential": {"lattice_angstrom": [[-3.145, 5.098, 0.0], [-6.291, -5.098, 0.0], [-2.93, 0.172, 40.894]], "species": ["Pd", "Pd", "Pd", "Pd", "Pd", "Pd", "Pd", "Pd", "V", "V", "Ga", "N", "Ga", "Ga", "N", "N", "N", "N", "Al", "N", "Al", "Al", "Ga", "N", "Ga", "N", "Ga", "N", "N", "N", "Al", "N", "Al", "Al", "N", "N", "N", "Ga", "Ga", "Ga", "Al", "N", "Al", "N", "Al", "N", "Ga", "N", "Ga", "N", "Ga", "N", "Al", "N", "Al", "N", "Al", "N", "Ga", "N", "Ga", "N", "Ga", "N", "Al", "N", "Al", "N", "Al", "N", "Ga", "N", "Ga", "N", "Ga", "N", "Al", "N", "Al", "N", "Al", "N", "Ga", "N", "Ga", "N", "Ga", "N", "Al", "N", "Al", "N", "Al", "N", "Ga", "N", "Ga", "N", "Ga", "N", "Al", "Al", "Al", "N", "N", "N", "N", "N", "N", "Ga", "Ga", "Ga", "Al", "Al", "Al", "N", "N", "N", "N", "N", "N", "Ga", "Ga", "Ga", "V", "V", "Pd", "Pd", "Pd", "Pd", "Pd", "Pd", "Pd", "Pd", "V", "V", "V", "V", "Pd", "Pd", "Pd", "Pd", "Pd", "Pd", "Pd", "Pd", "V", "V", "V", "V", "Pd", "Pd", "Pd", "Pd", "Pd", "Pd", "Pd", "Pd", "V", "V", "V", "V"], "cartesian_positions_angstrom": [[-2.081, 2.012, -16.833], [-7.215, -0.544, -16.784], [-6.549, 1.951, -16.668], [-3.098, -0.44, -16.431], [-0.342, 0.303, -15.718], [-4.384, 2.812, -15.308], [-5.123, -1.854, -15.129], [-7.953, -1.754, -14.681], [-4.683, 0.513, -14.234], [-7.82, 0.631, -14.125], [-3.105, -2.246, -13.475], [-6.241, 0.664, -13.165], [-3.208, 2.528, -13.129], [-6.354, -2.501, -13.118], [-3.441, 0.533, -13.059], [-5.98, -4.427, -12.993], [-3.134, -1.903, -11.483], [-3.166, 3.191, -11.343], [-6.284, 0.036, -11.328], [-6.293, -1.857, -11.334], [-3.16, -0.032, -11.294], [-3.12, 5.077, -11.28], [-4.697, -2.555, -10.478], [-1.573, 0.57, -10.456], [-4.751, 2.529, -10.457], [-4.722, 0.574, -10.415], [-1.574, 2.536, -10.427], [-7.844, 0.582, -10.408], [-4.708, -1.894, -8.657], [-4.731, 3.209, -8.652], [-1.575, 0.004, -8.608], [-7.866, -1.891, -8.631], [-4.721, -0.001, -8.598], [-7.854, 0.005, -8.593], [-6.292, -4.519, -7.72], [-3.145, 0.582, -7.718], [-6.287, 0.578, -7.704], [-6.284, -2.555, -7.721], [-3.154, 2.545, -7.718], [-6.293, 2.542, -7.713], [-6.289, 0.006, -5.886], [-6.289, -1.889, -5.913], [-3.144, 0.009, -5.892], [-3.146, -1.885, -5.91], [-6.291, -5.089, -5.892], [-3.148, 3.212, -5.912], [-7.864, -2.548, -4.994], [-1.573, 0.584, -4.994], [-4.718, -2.548, -4.994], [-7.864, 0.584, -4.994], [-4.718, 2.55, -4.994], [-4.718, 0.584, -4.994], [-4.718, 0.012, -3.178], [-4.718, -1.881, -3.178], [-1.573, 0.012, -3.178], [-4.718, 3.217, -3.178], [-7.864, 0.012, -3.178], [-7.864, -1.881, -3.178], [-6.291, -2.548, -2.27], [-6.291, -4.514, -2.27], [-3.145, -2.548, -2.27], [-6.291, 0.584, -2.27], [-3.145, 2.55, -2.27], [-3.145, 0.584, -2.27], [-3.145, 0.012, -0.454], [-3.145, -1.881, -0.454], [-6.291, -5.086, -0.454], [-3.145, 3.217, -0.454], [-6.291, 0.012, -0.454], [-6.291, -1.881, -0.454], [-4.718, -2.548, 0.454], [-7.864, 0.584, 0.454], [-4.718, 2.55, 0.454], [-4.718, 0.584, 0.454], [-7.864, -2.548, 0.454], [-1.573, 0.584, 0.454], [-1.573, 0.012, 2.27], [-4.718, 3.217, 2.27], [-7.864, 0.012, 2.27], [-7.864, -1.881, 2.27], [-4.718, 0.012, 2.27], [-4.718, -1.881, 2.27], [-3.145, -2.548, 3.178], [-6.291, 0.584, 3.178], [-3.145, 2.55, 3.178], [-3.145, 0.584, 3.178], [-6.291, -2.548, 3.178], [-6.291, -4.514, 3.178], [-6.291, -5.086, 4.994], [-3.145, 3.217, 4.994], [-6.291, 0.012, 4.994], [-6.291, -1.881, 4.994], [-3.145, 0.012, 4.994], [-3.145, -1.881, 4.994], [-4.717, 2.555, 5.899], [-4.723, 0.591, 5.893], [-7.865, -2.538, 5.898], [-1.568, 0.593, 5.892], [-4.718, -2.55, 5.892], [-7.864, 0.584, 5.921], [-4.726, 0.005, 7.674], [-1.561, 0.012, 7.674], [-7.866, 0.011, 7.73], [-4.715, -1.888, 7.731], [-7.866, -1.878, 7.74], [-4.719, 3.217, 7.746], [-3.144, 0.602, 8.537], [-6.272, 0.574, 8.637], [-6.312, -4.512, 8.64], [-6.291, -2.549, 8.624], [-6.295, 2.524, 8.625], [-3.139, 2.572, 8.654], [-3.129, -0.033, 10.25], [-6.214, 0.016, 10.437], [-0.09, 0.043, 10.449], [-6.284, -1.869, 10.451], [-3.149, -1.91, 10.482], [-3.144, 3.263, 10.516], [-7.875, 0.65, 11.217], [-4.58, 0.578, 11.296], [-1.703, 0.65, 11.303], [-4.706, 2.56, 11.442], [-7.841, -2.461, 11.488], [-4.746, -2.416, 11.51], [-3.149, 0.355, 12.808], [-7.795, 0.358, 13.004], [-6.319, -1.554, 13.532], [-0.824, 1.036, 13.728], [-4.794, 3.605, 13.728], [-5.547, 1.065, 13.733], [-3.148, 1.722, 14.892], [-3.97, -0.824, 14.908], [-8.658, -0.865, 14.945], [-4.738, -3.328, 14.974], [-6.318, -0.148, 16.075], [-5.532, 2.443, 16.086], [-7.094, -2.681, 16.08], [-1.605, -0.106, 16.123], [-8.717, 0.579, 17.274], [-4.786, -1.954, 17.291], [-3.226, 3.12, 17.273], [-4.001, 0.578, 17.257], [-1.596, 1.255, 18.386], [-7.107, -1.288, 18.379], [-2.383, -1.294, 18.405], [-6.313, 1.256, 18.379], [-4.8, -0.588, 19.568], [-4.015, 1.934, 19.552], [-5.575, -3.115, 19.56], [-3.213, 4.517, 19.548], [-7.184, 0.12, 20.721], [-3.275, -2.43, 20.745], [-1.676, 2.672, 20.702], [-2.471, 0.122, 20.728], [-6.357, -4.288, 21.815], [-5.584, -1.734, 21.925], [-3.996, 3.33, 21.812], [-4.791, 0.765, 21.863], [-3.272, -1.016, 23.042], [-2.435, 1.505, 23.016], [-7.237, 1.514, 23.031], [-7.978, -1.104, 22.99]]}, "structure_relaxed_in_r2scan": {"lattice_angstrom": [[-3.145, 5.098, 0.0], [-6.291, -5.098, 0.0], [-2.925, 0.059, 40.932]], "species": ["Pd", "Pd", "Pd", "Pd", "Pd", "Pd", "Pd", "Pd", "V", "V", "Ga", "N", "Ga", "Ga", "N", "N", "N", "N", "Al", "N", "Al", "Al", "Ga", "N", "Ga", "N", "Ga", "N", "N", "N", "Al", "N", "Al", "Al", "N", "N", "N", "Ga", "Ga", "Ga", "Al", "N", "Al", "N", "Al", "N", "Ga", "N", "Ga", "N", "Ga", "N", "Al", "N", "Al", "N", "Al", "N", "Ga", "N", "Ga", "N", "Ga", "N", "Al", "N", "Al", "N", "Al", "N", "Ga", "N", "Ga", "N", "Ga", "N", "Al", "N", "Al", "N", "Al", "N", "Ga", "N", "Ga", "N", "Ga", "N", "Al", "N", "Al", "N", "Al", "N", "Ga", "N", "Ga", "N", "Ga", "N", "Al", "Al", "Al", "N", "N", "N", "N", "N", "N", "Ga", "Ga", "Ga", "Al", "Al", "Al", "N", "N", "N", "N", "N", "N", "Ga", "Ga", "Ga", "V", "V", "Pd", "Pd", "Pd", "Pd", "Pd", "Pd", "Pd", "Pd", "V", "V", "V", "V", "Pd", "Pd", "Pd", "Pd", "Pd", "Pd", "Pd", "Pd", "V", "V", "V", "V", "Pd", "Pd", "Pd", "Pd", "Pd", "Pd", "Pd", "Pd", "V", "V", "V", "V"], "cartesian_positions_angstrom": [[-2.016, 2.075, -16.857], [-7.192, -0.457, -16.783], [-6.523, 2.063, -16.745], [-3.173, -0.306, -16.408], [-0.316, 0.302, -15.785], [-4.38, 2.786, -15.359], [-5.054, -1.844, -15.106], [-7.92, -1.734, -14.711], [-4.66, 0.527, -14.192], [-7.869, 0.615, -14.089], [-3.078, -2.267, -13.482], [-6.25, 0.666, -13.157], [-3.206, 2.587, -13.162], [-6.347, -2.486, -13.141], [-3.408, 0.568, -13.041], [-6.019, -4.433, -12.973], [-3.135, -1.895, -11.456], [-3.17, 3.206, -11.33], [-6.286, 0.039, -11.339], [-6.291, -1.852, -11.328], [-3.163, -0.023, -11.295], [-3.123, 5.085, -11.269], [-4.697, -2.549, -10.488], [-1.577, 0.584, -10.434], [-4.751, 2.535, -10.466], [-4.727, 0.582, -10.403], [-1.575, 2.547, -10.446], [-7.843, 0.591, -10.395], [-4.709, -1.891, -8.645], [-4.731, 3.211, -8.637], [-1.577, 0.007, -8.614], [-7.866, -1.889, -8.624], [-4.724, 0.003, -8.607], [-7.852, 0.009, -8.602], [-6.292, -4.517, -7.712], [-3.147, 0.584, -7.71], [-6.287, 0.581, -7.694], [-6.285, -2.554, -7.73], [-3.154, 2.547, -7.726], [-6.294, 2.544, -7.719], [-6.29, 0.005, -5.893], [-6.29, -1.89, -5.906], [-3.145, 0.01, -5.899], [-3.146, -1.885, -5.901], [-6.292, -5.089, -5.9], [-3.147, 3.211, -5.904], [-7.864, -2.548, -4.994], [-1.573, 0.584, -4.994], [-4.718, -2.548, -4.994], [-7.864, 0.584, -4.994], [-4.718, 2.55, -4.994], [-4.718, 0.584, -4.994], [-4.718, 0.012, -3.178], [-4.718, -1.881, -3.178], [-1.573, 0.012, -3.178], [-4.718, 3.217, -3.178], [-7.864, 0.012, -3.178], [-7.864, -1.881, -3.178], [-6.291, -2.548, -2.27], [-6.291, -4.514, -2.27], [-3.145, -2.548, -2.27], [-6.291, 0.584, -2.27], [-3.145, 2.55, -2.27], [-3.145, 0.584, -2.27], [-3.145, 0.012, -0.454], [-3.145, -1.881, -0.454], [-6.291, -5.086, -0.454], [-3.145, 3.217, -0.454], [-6.291, 0.012, -0.454], [-6.291, -1.881, -0.454], [-4.718, -2.548, 0.454], [-7.864, 0.584, 0.454], [-4.718, 2.55, 0.454], [-4.718, 0.584, 0.454], [-7.864, -2.548, 0.454], [-1.573, 0.584, 0.454], [-1.573, 0.012, 2.27], [-4.718, 3.217, 2.27], [-7.864, 0.012, 2.27], [-7.864, -1.881, 2.27], [-4.718, 0.012, 2.27], [-4.718, -1.881, 2.27], [-3.145, -2.548, 3.178], [-6.291, 0.584, 3.178], [-3.145, 2.55, 3.178], [-3.145, 0.584, 3.178], [-6.291, -2.548, 3.178], [-6.291, -4.514, 3.178], [-6.291, -5.086, 4.994], [-3.145, 3.217, 4.994], [-6.291, 0.012, 4.994], [-6.291, -1.881, 4.994], [-3.145, 0.012, 4.994], [-3.145, -1.881, 4.994], [-4.717, 2.557, 5.916], [-4.722, 0.595, 5.881], [-7.866, -2.538, 5.912], [-1.567, 0.594, 5.88], [-4.717, -2.55, 5.905], [-7.863, 0.586, 5.907], [-4.724, 0.016, 7.681], [-1.555, 0.021, 7.681], [-7.862, 0.017, 7.735], [-4.709, -1.881, 7.72], [-7.865, -1.875, 7.733], [-4.715, 3.222, 7.746], [-3.138, 0.618, 8.516], [-6.273, 0.592, 8.614], [-6.302, -4.502, 8.622], [-6.285, -2.541, 8.635], [-6.295, 2.539, 8.655], [-3.137, 2.583, 8.684], [-3.117, -0.007, 10.249], [-6.208, 0.035, 10.44], [-0.079, 0.051, 10.46], [-6.28, -1.846, 10.425], [-3.148, -1.885, 10.489], [-3.131, 3.272, 10.527], [-7.862, 0.669, 11.209], [-4.577, 0.603, 11.245], [-1.689, 0.663, 11.272], [-4.703, 2.576, 11.488], [-7.82, -2.467, 11.483], [-4.756, -2.391, 11.523], [-3.193, 0.335, 12.814], [-7.798, 0.344, 12.995], [-6.328, -1.55, 13.491], [-0.855, 1.042, 13.659], [-4.85, 3.608, 13.752], [-5.573, 1.082, 13.703], [-3.167, 1.716, 14.846], [-4.042, -0.823, 14.873], [-8.696, -0.87, 14.877], [-4.772, -3.326, 14.922], [-6.376, -0.166, 16.069], [-5.565, 2.467, 16.052], [-7.121, -2.673, 16.018], [-1.648, -0.113, 16.115], [-8.751, 0.574, 17.218], [-4.81, -1.96, 17.261], [-3.245, 3.117, 17.23], [-4.028, 0.577, 17.216], [-1.629, 1.253, 18.364], [-7.133, -1.299, 18.358], [-2.406, -1.304, 18.381], [-6.352, 1.247, 18.357], [-4.802, -0.589, 19.54], [-4.024, 1.919, 19.543], [-5.593, -3.138, 19.55], [-3.212, 4.509, 19.532], [-7.176, 0.096, 20.706], [-3.272, -2.453, 20.719], [-1.674, 2.655, 20.704], [-2.466, 0.104, 20.706], [-6.354, -4.308, 21.821], [-5.577, -1.748, 21.928], [-4.008, 3.317, 21.823], [-4.779, 0.738, 21.874], [-3.204, -1.094, 23.015], [-2.417, 1.462, 23.007], [-7.18, 1.481, 22.996], [-7.971, -1.14, 23.01]]}}, {"contact_face": "(011)", "contact_strains_percent": [3.1, 0.8], "area_angstrom2": 64.1, "formula": "Al36Ga39N76Pd40V21", "electron_barrier_eV": 2.37, "hole_barrier_eV": 1.81, "interface_energy_J_per_m2": 1.62, "rough_electron_barrier_at_the_opposite_face_eV": 1.47, "k_mesh": [4, 4, 1], "largest_force_eV_per_angstrom": 0.093, "relaxation_settled": true, "thickest_mixed_layer_angstrom": 0.0, "contact_atoms": 61, "contact_atoms_over_3.6_angstrom_from_the_semiconductors": 40, "structure_from_the_learned_potential": {"lattice_angstrom": [[-6.291, 0.0, 0.0], [-3.145, -10.195, 0.0], [-2.215, -4.212, 40.075]], "species": ["Pd", "Pd", "Pd", "Pd", "Pd", "Pd", "Pd", "Pd", "Pd", "Pd", "V", "V", "V", "V", "V", "Ga", "N", "Ga", "N", "Ga", "N", "N", "N", "N", "N", "N", "Al", "Al", "Al", "Al", "Ga", "N", "N", "Ga", "N", "Ga", "N", "Ga", "N", "N", "Al", "Al", "N", "Al", "N", "Al", "N", "N", "N", "N", "Ga", "Ga", "Ga", "Ga", "Al", "N", "Al", "N", "Al", "N", "Al", "N", "Ga", "N", "Ga", "N", "Ga", "N", "Ga", "N", "Al", "N", "Al", "N", "Al", "N", "Al", "N", "Ga", "N", "Ga", "N", "Ga", "N", "Ga", "N", "Al", "N", "Al", "N", "Al", "N", "Al", "N", "Ga", "N", "Ga", "N", "Ga", "N", "Ga", "N", "Al", "N", "Al", "N", "Al", "N", "Al", "N", "Ga", "N", "Ga", "N", "Ga", "N", "Ga", "N", "Al", "N", "Al", "N", "Al", "N", "Al", "N", "Ga", "N", "Ga", "N", "Ga", "N", "Ga", "N", "Al", "Al", "Al", "Al", "N", "N", "N", "N", "N", "N", "N", "N", "Ga", "Ga", "Ga", "Ga", "Al", "Al", "Al", "N", "N", "N", "N", "Al", "N", "N", "N", "Ga", "N", "Ga", "Ga", "Ga", "V", "Pd", "Pd", "Pd", "Pd", "Pd", "Pd", "Pd", "Pd", "Pd", "Pd", "V", "V", "V", "V", "V", "Pd", "Pd", "Pd", "Pd", "Pd", "Pd", "Pd", "Pd", "Pd", "Pd", "V", "V", "V", "V", "V", "Pd", "Pd", "Pd", "Pd", "Pd", "Pd", "Pd", "Pd", "Pd", "Pd", "V", "V", "V", "V", "V"], "cartesian_positions_angstrom": [[-2.468, -2.861, -16.777], [-8.111, -8.694, -16.715], [-0.519, -0.441, -16.601], [-4.374, -4.699, -16.548], [-6.485, -6.312, -16.444], [-3.163, -0.257, -15.888], [-4.746, -8.148, -15.605], [-4.965, -2.255, -15.378], [-2.577, -6.56, -15.314], [-1.449, -1.952, -14.64], [-1.591, -4.554, -14.263], [-4.679, -5.049, -14.142], [-7.77, -9.087, -14.165], [-4.694, -9.739, -13.862], [-6.269, -7.201, -13.311], [-3.348, -2.472, -13.275], [-6.358, -4.929, -13.224], [-3.479, -7.421, -13.191], [-3.11, -4.546, -13.153], [-6.026, -2.543, -13.149], [-3.02, -9.498, -13.078], [-6.29, -9.328, -13.024], [-3.168, -1.87, -11.402], [-6.3, -7.003, -11.38], [-6.258, -1.904, -11.351], [-3.161, -6.968, -11.334], [-3.139, -5.091, -11.312], [-6.303, -5.124, -11.299], [-3.153, 0.027, -11.303], [-6.253, -0.006, -11.294], [-1.582, -2.541, -10.482], [-4.725, -4.513, -10.452], [-1.571, -4.507, -10.446], [-7.88, -7.671, -10.464], [-4.701, -9.632, -10.433], [-4.721, -7.67, -10.434], [-7.856, -9.624, -10.401], [-4.697, -2.551, -10.412], [-1.575, -1.897, -8.659], [-7.866, -6.99, -8.657], [-7.864, -5.096, -8.61], [-4.721, -5.098, -8.608], [-4.726, -6.99, -8.642], [-1.568, -0.006, -8.597], [-4.713, -1.891, -8.619], [-4.713, 0.001, -8.58], [-3.147, -4.521, -7.726], [-6.292, -4.52, -7.724], [-6.284, -9.615, -7.712], [-3.146, -9.615, -7.712], [-6.296, -2.556, -7.716], [-3.146, -7.65, -7.718], [-6.297, -7.65, -7.714], [-3.138, -2.556, -7.709], [-3.145, -5.09, -5.892], [-3.146, -6.983, -5.915], [-6.29, -5.089, -5.891], [-6.292, -6.982, -5.912], [-3.146, -10.187, -5.887], [-6.293, -1.886, -5.913], [-6.288, -10.187, -5.886], [-3.144, -1.886, -5.91], [-4.718, -7.645, -4.994], [-4.718, -9.611, -4.994], [-7.864, -7.645, -4.994], [-7.864, -9.611, -4.994], [-1.573, -2.548, -4.994], [-1.573, -4.514, -4.994], [-4.718, -2.548, -4.994], [-4.718, -4.514, -4.994], [-1.573, -5.086, -3.178], [-7.864, -6.978, -3.178], [-4.718, -5.086, -3.178], [-4.718, -6.978, -3.178], [-7.864, -10.184, -3.178], [-4.718, -1.881, -3.178], [-4.718, -10.184, -3.178], [-1.573, -1.881, -3.178], [-3.145, -7.645, -2.27], [-3.145, -9.611, -2.27], [-6.291, -7.645, -2.27], [-6.291, -9.611, -2.27], [-6.291, -2.548, -2.27], [-6.291, -4.514, -2.27], [-3.145, -2.548, -2.27], [-3.145, -4.514, -2.27], [-6.291, -5.086, -0.454], [-6.291, -6.978, -0.454], [-3.145, -5.086, -0.454], [-3.145, -6.978, -0.454], [-6.291, -10.184, -0.454], [-3.145, -1.881, -0.454], [-3.145, -10.184, -0.454], [-6.291, -1.881, -0.454], [-7.864, -7.645, 0.454], [-7.864, -9.611, 0.454], [-4.718, -7.645, 0.454], [-4.718, -9.611, 0.454], [-4.718, -2.548, 0.454], [-4.718, -4.514, 0.454], [-1.573, -2.548, 0.454], [-1.573, -4.514, 0.454], [-4.718, -5.086, 2.27], [-4.718, -6.978, 2.27], [-1.573, -5.086, 2.27], [-7.864, -6.978, 2.27], [-4.718, -10.184, 2.27], [-1.573, -1.881, 2.27], [-7.864, -10.184, 2.27], [-4.718, -1.881, 2.27], [-6.291, -7.645, 3.178], [-6.291, -9.611, 3.178], [-3.145, -7.645, 3.178], [-3.145, -9.611, 3.178], [-3.145, -2.548, 3.178], [-3.145, -4.514, 3.178], [-6.291, -2.548, 3.178], [-6.291, -4.514, 3.178], [-3.145, -5.086, 4.994], [-3.145, -6.978, 4.994], [-6.291, -5.086, 4.994], [-6.291, -6.978, 4.994], [-3.145, -10.184, 4.994], [-6.291, -1.881, 4.994], [-6.291, -10.184, 4.994], [-3.145, -1.881, 4.994], [-4.717, -7.64, 5.905], [-4.718, -9.607, 5.89], [-7.863, -7.634, 5.902], [-7.866, -9.599, 5.88], [-1.573, -2.547, 5.906], [-1.572, -4.51, 5.908], [-4.717, -2.553, 5.894], [-4.719, -4.514, 5.906], [-4.728, 0.018, 7.665], [-1.571, 0.013, 7.686], [-4.717, -5.085, 7.724], [-7.858, -5.075, 7.728], [-4.717, -1.876, 7.718], [-7.862, -6.971, 7.733], [-4.712, -6.98, 7.739], [-1.575, -1.883, 7.747], [-6.301, -9.592, 8.545], [-3.145, -9.603, 8.578], [-3.148, -4.511, 8.622], [-6.282, -4.514, 8.64], [-6.274, -2.567, 8.618], [-3.163, -2.563, 8.63], [-6.292, -7.623, 8.638], [-3.135, -7.641, 8.636], [-3.242, 0.02, 10.298], [-6.244, 0.017, 10.369], [-3.135, -5.053, 10.461], [-6.239, -1.857, 10.462], [-6.284, -6.946, 10.486], [-3.115, -6.959, 10.486], [-3.203, -1.849, 10.488], [-6.28, -5.05, 10.503], [-4.745, -9.577, 11.117], [-7.874, -9.516, 11.174], [-1.573, -4.419, 11.243], [-1.569, -2.512, 11.238], [-4.696, -4.515, 11.34], [-7.842, -7.628, 11.412], [-4.69, -7.524, 11.408], [-4.724, -2.604, 11.496], [-5.176, -9.994, 12.8], [-4.064, -5.676, 13.239], [-7.617, -9.945, 13.328], [-2.045, -3.868, 13.34], [-6.501, -1.654, 13.389], [-5.874, -7.748, 13.647], [-8.401, -7.28, 14.251], [-4.618, -3.278, 14.452], [-2.681, -1.461, 14.501], [-6.447, -5.29, 14.507], [-3.812, -9.349, 14.565], [-7.087, -3.059, 15.572], [-2.605, -5.04, 15.587], [-5.068, -0.938, 15.629], [-4.384, -6.932, 15.603], [-6.439, -9.298, 15.647], [-5.034, -4.734, 16.77], [-6.889, -6.819, 16.671], [-8.757, -8.768, 16.758], [-1.264, -0.677, 16.728], [-3.163, -2.73, 16.831], [-3.161, -6.38, 17.845], [-5.025, -8.413, 17.798], [-3.791, -0.248, 17.843], [-5.715, -2.307, 17.816], [-7.57, -4.372, 17.836], [-1.793, -2.0, 18.94], [-3.754, -4.108, 19.001], [-5.61, -6.093, 18.966], [-7.481, -8.088, 18.948], [-3.072, -10.124, 18.936], [-6.163, -3.757, 20.116], [-1.796, -5.803, 20.138], [-3.632, -7.819, 20.174], [-5.481, -9.868, 20.085], [-4.247, -1.705, 20.04], [-4.316, -5.319, 21.278], [-6.203, -7.449, 21.13], [-8.037, -9.47, 21.19], [-0.448, -1.291, 21.132], [-2.4, -3.312, 21.133], [-2.922, -0.971, 22.282], [-4.788, -2.863, 22.24], [-6.838, -5.225, 22.272], [-2.224, -7.172, 22.464], [-4.217, -9.307, 22.348]]}, "structure_relaxed_in_r2scan": {"lattice_angstrom": [[-6.291, 0.0, 0.0], [-3.145, -10.195, 0.0], [-2.207, -4.181, 40.029]], "species": ["Pd", "Pd", "Pd", "Pd", "Pd", "Pd", "Pd", "Pd", "Pd", "Pd", "V", "V", "V", "V", "V", "Ga", "N", "Ga", "N", "Ga", "N", "N", "N", "N", "N", "N", "Al", "Al", "Al", "Al", "Ga", "N", "N", "Ga", "N", "Ga", "N", "Ga", "N", "N", "Al", "Al", "N", "Al", "N", "Al", "N", "N", "N", "N", "Ga", "Ga", "Ga", "Ga", "Al", "N", "Al", "N", "Al", "N", "Al", "N", "Ga", "N", "Ga", "N", "Ga", "N", "Ga", "N", "Al", "N", "Al", "N", "Al", "N", "Al", "N", "Ga", "N", "Ga", "N", "Ga", "N", "Ga", "N", "Al", "N", "Al", "N", "Al", "N", "Al", "N", "Ga", "N", "Ga", "N", "Ga", "N", "Ga", "N", "Al", "N", "Al", "N", "Al", "N", "Al", "N", "Ga", "N", "Ga", "N", "Ga", "N", "Ga", "N", "Al", "N", "Al", "N", "Al", "N", "Al", "N", "Ga", "N", "Ga", "N", "Ga", "N", "Ga", "N", "Al", "Al", "Al", "Al", "N", "N", "N", "N", "N", "N", "N", "N", "Ga", "Ga", "Ga", "Ga", "Al", "Al", "Al", "N", "N", "N", "N", "Al", "N", "N", "N", "Ga", "N", "Ga", "Ga", "Ga", "V", "Pd", "Pd", "Pd", "Pd", "Pd", "Pd", "Pd", "Pd", "Pd", "Pd", "V", "V", "V", "V", "V", "Pd", "Pd", "Pd", "Pd", "Pd", "Pd", "Pd", "Pd", "Pd", "Pd", "V", "V", "V", "V", "V", "Pd", "Pd", "Pd", "Pd", "Pd", "Pd", "Pd", "Pd", "Pd", "Pd", "V", "V", "V", "V", "V"], "cartesian_positions_angstrom": [[-2.482, -2.896, -16.766], [-8.115, -8.67, -16.672], [-0.554, -0.364, -16.537], [-4.355, -4.742, -16.55], [-6.506, -6.298, -16.433], [-3.189, -0.278, -15.87], [-4.748, -8.05, -15.543], [-4.965, -2.337, -15.36], [-2.548, -6.55, -15.256], [-1.438, -1.979, -14.667], [-1.598, -4.557, -14.205], [-4.686, -5.054, -14.175], [-7.732, -9.076, -14.194], [-4.65, -9.752, -13.907], [-6.319, -7.198, -13.407], [-3.345, -2.45, -13.288], [-6.357, -4.97, -13.227], [-3.457, -7.418, -13.183], [-3.139, -4.541, -13.132], [-6.004, -2.359, -13.166], [-3.021, -9.483, -13.061], [-6.247, -9.346, -13.033], [-3.163, -1.863, -11.391], [-6.309, -7.002, -11.392], [-6.249, -1.872, -11.329], [-3.174, -6.961, -11.311], [-3.148, -5.09, -11.311], [-6.304, -5.137, -11.316], [-3.143, 0.035, -11.314], [-6.256, 0.028, -11.288], [-1.578, -2.535, -10.501], [-4.732, -4.502, -10.444], [-1.571, -4.497, -10.446], [-7.873, -7.66, -10.48], [-4.704, -9.617, -10.415], [-4.75, -7.658, -10.45], [-7.847, -9.608, -10.394], [-4.69, -2.543, -10.418], [-1.572, -1.893, -8.654], [-7.864, -6.983, -8.647], [-7.864, -5.088, -8.626], [-4.724, -5.092, -8.621], [-4.731, -6.985, -8.631], [-1.568, 0.002, -8.608], [-4.71, -1.886, -8.61], [-4.71, 0.009, -8.594], [-3.148, -4.515, -7.722], [-6.294, -4.513, -7.717], [-6.284, -9.61, -7.704], [-3.144, -9.61, -7.707], [-6.295, -2.552, -7.724], [-3.148, -7.645, -7.73], [-6.299, -7.646, -7.72], [-3.134, -2.553, -7.718], [-3.146, -5.09, -5.901], [-3.146, -6.984, -5.91], [-6.292, -5.089, -5.899], [-6.292, -6.983, -5.904], [-3.146, -10.186, -5.895], [-6.293, -1.887, -5.908], [-6.289, -10.186, -5.893], [-3.142, -1.887, -5.904], [-4.718, -7.645, -4.994], [-4.718, -9.611, -4.994], [-7.864, -7.645, -4.994], [-7.864, -9.611, -4.994], [-1.573, -2.548, -4.994], [-1.573, -4.514, -4.994], [-4.718, -2.548, -4.994], [-4.718, -4.514, -4.994], [-1.573, -5.086, -3.178], [-7.864, -6.978, -3.178], [-4.718, -5.086, -3.178], [-4.718, -6.978, -3.178], [-7.864, -10.184, -3.178], [-4.718, -1.881, -3.178], [-4.718, -10.184, -3.178], [-1.573, -1.881, -3.178], [-3.145, -7.645, -2.27], [-3.145, -9.611, -2.27], [-6.291, -7.645, -2.27], [-6.291, -9.611, -2.27], [-6.291, -2.548, -2.27], [-6.291, -4.514, -2.27], [-3.145, -2.548, -2.27], [-3.145, -4.514, -2.27], [-6.291, -5.086, -0.454], [-6.291, -6.978, -0.454], [-3.145, -5.086, -0.454], [-3.145, -6.978, -0.454], [-6.291, -10.184, -0.454], [-3.145, -1.881, -0.454], [-3.145, -10.184, -0.454], [-6.291, -1.881, -0.454], [-7.864, -7.645, 0.454], [-7.864, -9.611, 0.454], [-4.718, -7.645, 0.454], [-4.718, -9.611, 0.454], [-4.718, -2.548, 0.454], [-4.718, -4.514, 0.454], [-1.573, -2.548, 0.454], [-1.573, -4.514, 0.454], [-4.718, -5.086, 2.27], [-4.718, -6.978, 2.27], [-1.573, -5.086, 2.27], [-7.864, -6.978, 2.27], [-4.718, -10.184, 2.27], [-1.573, -1.881, 2.27], [-7.864, -10.184, 2.27], [-4.718, -1.881, 2.27], [-6.291, -7.645, 3.178], [-6.291, -9.611, 3.178], [-3.145, -7.645, 3.178], [-3.145, -9.611, 3.178], [-3.145, -2.548, 3.178], [-3.145, -4.514, 3.178], [-6.291, -2.548, 3.178], [-6.291, -4.514, 3.178], [-3.145, -5.086, 4.994], [-3.145, -6.978, 4.994], [-6.291, -5.086, 4.994], [-6.291, -6.978, 4.994], [-3.145, -10.184, 4.994], [-6.291, -1.881, 4.994], [-6.291, -10.184, 4.994], [-3.145, -1.881, 4.994], [-4.718, -7.642, 5.917], [-4.718, -9.606, 5.882], [-7.864, -7.638, 5.911], [-7.866, -9.6, 5.875], [-1.575, -2.55, 5.915], [-1.571, -4.509, 5.897], [-4.718, -2.554, 5.904], [-4.719, -4.514, 5.896], [-4.733, 0.018, 7.676], [-1.579, 0.012, 7.691], [-4.722, -5.087, 7.725], [-7.862, -5.077, 7.727], [-4.722, -1.878, 7.715], [-7.866, -6.974, 7.728], [-4.719, -6.983, 7.74], [-1.584, -1.886, 7.739], [-6.304, -9.591, 8.543], [-3.155, -9.6, 8.569], [-3.151, -4.509, 8.602], [-6.287, -4.512, 8.622], [-6.283, -2.566, 8.63], [-3.168, -2.562, 8.651], [-6.301, -7.627, 8.658], [-3.138, -7.643, 8.653], [-3.254, 0.019, 10.314], [-6.262, 0.021, 10.376], [-3.141, -5.051, 10.449], [-6.258, -1.851, 10.44], [-6.304, -6.944, 10.488], [-3.121, -6.959, 10.481], [-3.21, -1.85, 10.487], [-6.286, -5.048, 10.5], [-4.759, -9.584, 11.14], [-7.89, -9.503, 11.148], [-1.583, -4.398, 11.205], [-1.575, -2.495, 11.282], [-4.698, -4.499, 11.306], [-7.859, -7.619, 11.484], [-4.701, -7.505, 11.415], [-4.745, -2.592, 11.52], [-5.15, -9.987, 12.837], [-4.078, -5.654, 13.217], [-7.56, -9.943, 13.275], [-1.973, -3.963, 13.315], [-6.445, -1.626, 13.366], [-5.877, -7.739, 13.611], [-8.369, -7.226, 14.173], [-4.599, -3.267, 14.43], [-2.633, -1.543, 14.393], [-6.382, -5.3, 14.55], [-3.728, -9.302, 14.496], [-7.032, -3.046, 15.533], [-2.596, -5.065, 15.571], [-4.967, -0.891, 15.6], [-4.34, -6.892, 15.556], [-6.412, -9.327, 15.618], [-4.995, -4.72, 16.78], [-6.897, -6.826, 16.659], [-8.738, -8.773, 16.726], [-1.266, -0.653, 16.639], [-3.146, -2.685, 16.8], [-3.135, -6.387, 17.823], [-4.993, -8.41, 17.79], [-3.758, -0.221, 17.848], [-5.705, -2.269, 17.782], [-7.547, -4.355, 17.793], [-1.767, -1.979, 18.903], [-3.73, -4.098, 18.992], [-5.587, -6.083, 18.949], [-7.47, -8.059, 18.93], [-3.066, -10.093, 18.91], [-6.134, -3.746, 20.077], [-1.792, -5.766, 20.085], [-3.636, -7.796, 20.162], [-5.471, -9.85, 20.084], [-4.214, -1.703, 20.017], [-4.282, -5.298, 21.286], [-6.216, -7.411, 21.112], [-8.018, -9.454, 21.159], [-0.415, -1.28, 21.108], [-2.356, -3.302, 21.118], [-2.903, -0.982, 22.236], [-4.748, -2.853, 22.244], [-6.908, -5.185, 22.243], [-2.209, -7.07, 22.429], [-4.202, -9.286, 22.335]]}}], "notes_on_the_results": {"notes": ["in 1 of its 3 cells the two crystals have mixed, so the interface isn't abrupt: the barrier there is that of the mixed layer found, and not of the contact's own crystal and face, and the interface energy includes the heat of that reaction, as far as this thin cell and short search let it go", "the search could add or remove atoms at the chemical potentials given, as if from a reservoir, and the interface energy includes what that gained; had the two crystals been their only source, with pure elements left over or the alloy's proportions shifted, the same cells would give 1.74 J/m², or less if those elements reacted in turn"]}, "run_times": ["structure search with the learned potential PET-MAD, 3 runs (162 to 212 atoms): 614 to 1,412 s each on 16 vCPUs (Intel Xeon).", "r²SCAN relaxation in our DFT code, 3 runs (162 to 212 atoms): 384 to 502 s each on 16 vCPUs (AMD EPYC).", "r²SCAN single point in our DFT code (163 atoms): 1,128 s on 16 vCPUs (AMD EPYC).", "r²SCAN single point in our DFT code, 2 runs (162 to 212 atoms): 248 to 503 s each on 16 vCPUs (AMD EPYC)."]}